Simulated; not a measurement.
{"formula": "BaBiMgF7", "space_group": "P2_1/c", "property": "phonon spectrum", "method": {"name": "harmonic phonons by finite displacements in r²SCAN", "program": "The DFT code for the forces and phonopy 4.13 for the interpolation, with our own scripts for the force constants and sums", "known_error": "In our tests of r²SCAN on insulators without moments, the highest optical frequency at Γ, without any longitudinal shift, was typically 1.3% from the measured one (91 crystals) and the entropy at 298 K 1.2% (62), with nine in ten within about 6 and 4%, but one soft polar mode was 30% too low."}, "notes": ["The force constants are from frozen waves at 8 distinct wavevectors, on a superlattice that is at least 11 Å across.", "The LO–TO splitting is from Born charges and ε∞ found by perturbation theory with r²SCAN.", "The optical frequencies at Γ are without the shift of the longitudinal modes.", "The sums over the modes are given whether or not the crystal survives to each temperature, and leave out anharmonicity and thermal expansion.", "An instability between the calculated wavevectors could be missed, as could a weak one to a uniform strain.", "The Debye temperature is that of a Debye spectrum with the same mean frequency, and can lie far from the usual one, which rests on the sound waves.", "The dispersion's lines are in the reciprocal axes of the conventional cell, and run from Γ up to the wave that doubles the primitive cell. A point with * is interpolated, which is least sure for the lowest branches, and can make a real mode imaginary. At ζ = 0 the longitudinal modes have their shift for that direction. Only the lowest and the highest modes are listed, and … stands for the rest.", "Wavevectors q are in the reciprocal axes of the conventional cell.", "The vibrations are calculated without spin–orbit coupling, which can shift them with such heavy atoms.", "The remaining notes are on the crystal's structure and ground state.", "Without spin–orbit coupling, the gap in r²SCAN of a compound of Pb, Bi or Po can be far wider than the real one, as it is in PbTe and Bi₂Te₃.", "With spin–orbit coupling a gap in r²SCAN is usually too narrow, so it needn't be nearer the real one than the gap without."], "caution": "The crystal's structure or ground state is in some doubt; see the notes after the results.", "values": {"has_imaginary_modes": false, "highest_frequency_cm-1": 544, "optical_frequencies_at_gamma_cm-1": [44, 46, 48, 49, 49, 54, 59, 60, 71, 72, 72, 73, 77, 82, 84, 84, 86, 90, 93, 95, 98, 99, 103, 108, 108, 109, 109, 114, 115, 123, 129, 132, 134, 144, 144, 150, 153, 157, 160, 166, 167, 170, 171, 178, 187, 189, 190, 192, 194, 196, 197, 200, 207, 211, 212, 216, 219, 222, 223, 228, 229, 236, 238, 242, 248, 250, 254, 256, 269, 272, 279, 280, 281, 283, 287, 290, 293, 297, 298, 303, 305, 312, 319, 323, 323, 326, 329, 333, 333, 334, 337, 349, 355, 357, 358, 365, 371, 373, 374, 384, 386, 398, 406, 406, 413, 418, 422, 429, 431, 452, 454, 464, 497, 498, 505, 508, 535], "highest_longitudinal_frequency_at_gamma_cm-1": 544, "frequencies_at_zone_boundary_cm-1": {"q = (1/2, 0, 0)": [22, 33, 39, 44, 44, 49, 57, 58, 60, 61, 62, 67, 70, 73, 78, 79, 80, 83, 84, 88, 89, 89, 97, 101, 103, 109, 111, 111, 114, 117, 120, 123, 124, 126, 131, 132, 146, 146, 151, 151, 155, 159, 164, 168, 172, 173, 178, 184, 187, 190, 192, 198, 199, 201, 202, 206, 206, 212, 213, 217, 227, 232, 238, 240, 242, 242, 249, 252, 254, 258, 262, 262, 268, 271, 272, 276, 279, 285, 289, 295, 297, 302, 302, 303, 310, 310, 315, 316, 320, 325, 326, 338, 341, 348, 353, 358, 364, 369, 370, 376, 376, 383, 393, 397, 405, 411, 411, 426, 431, 432, 434, 436, 448, 464, 465, 474, 500, 501, 510, 513], "q = (0, 0, 1/2)": [25, 25, 33, 33, 50, 50, 56, 56, 59, 59, 67, 67, 70, 70, 75, 75, 77, 77, 85, 85, 91, 91, 95, 95, 103, 103, 106, 106, 116, 116, 119, 119, 123, 123, 136, 136, 145, 145, 152, 152, 161, 161, 165, 165, 169, 169, 185, 185, 187, 187, 195, 195, 199, 199, 209, 209, 213, 213, 215, 215, 223, 223, 235, 235, 240, 240, 244, 244, 252, 252, 259, 259, 274, 274, 278, 278, 290, 290, 297, 297, 303, 303, 305, 305, 310, 310, 323, 323, 330, 330, 341, 341, 347, 347, 353, 353, 360, 360, 369, 369, 381, 381, 391, 391, 399, 399, 412, 412, 420, 420, 430, 430, 454, 454, 479, 479, 510, 510, 539, 539], "q = (0, 1/2, 0)": [28, 28, 37, 37, 46, 46, 49, 49, 59, 59, 61, 61, 71, 71, 73, 73, 79, 79, 92, 92, 94, 94, 97, 97, 100, 100, 104, 104, 106, 106, 111, 111, 126, 126, 135, 135, 149, 149, 152, 152, 156, 156, 164, 164, 178, 178, 181, 181, 189, 189, 195, 195, 203, 203, 204, 204, 211, 211, 219, 219, 228, 228, 232, 232, 236, 236, 253, 253, 254, 254, 270, 270, 274, 274, 277, 277, 288, 288, 295, 295, 300, 300, 306, 306, 312, 312, 326, 326, 329, 329, 335, 335, 342, 342, 354, 354, 363, 363, 370, 370, 375, 375, 382, 382, 400, 400, 414, 414, 424, 424, 438, 438, 459, 459, 484, 484, 511, 511, 526, 526], "q = (1/2, 0, 1/2)": [30, 30, 47, 47, 51, 51, 53, 53, 59, 59, 67, 67, 72, 72, 77, 77, 80, 80, 83, 83, 91, 91, 100, 100, 105, 105, 112, 112, 118, 118, 120, 120, 122, 122, 126, 126, 146, 146, 150, 150, 159, 159, 163, 163, 178, 178, 182, 182, 185, 185, 194, 194, 200, 200, 206, 206, 209, 209, 212, 212, 229, 229, 237, 237, 243, 243, 252, 252, 258, 258, 265, 265, 271, 271, 277, 277, 282, 282, 287, 287, 295, 295, 303, 303, 312, 312, 316, 316, 329, 329, 337, 337, 340, 340, 355, 355, 359, 359, 371, 371, 387, 387, 400, 400, 402, 402, 422, 422, 431, 431, 434, 434, 454, 454, 469, 469, 496, 496, 516, 516], "q = (1/2, 1/2, 0)": [31, 31, 42, 42, 48, 48, 54, 54, 57, 57, 65, 65, 72, 72, 79, 79, 83, 83, 86, 86, 86, 86, 102, 102, 105, 105, 113, 113, 118, 118, 118, 118, 129, 129, 130, 130, 146, 146, 152, 152, 160, 160, 162, 162, 171, 171, 179, 179, 186, 186, 196, 196, 199, 199, 208, 208, 209, 209, 214, 214, 225, 225, 240, 240, 246, 246, 249, 249, 255, 255, 260, 260, 266, 266, 276, 276, 283, 283, 291, 291, 298, 298, 304, 304, 312, 312, 316, 316, 330, 330, 332, 332, 339, 339, 358, 358, 363, 363, 375, 375, 379, 379, 399, 399, 410, 410, 415, 415, 430, 430, 434, 434, 452, 452, 475, 475, 500, 500, 513, 513], "q = (0, 1/2, 1/2)": [38, 38, 41, 41, 43, 43, 52, 52, 56, 56, 65, 65, 71, 71, 75, 75, 83, 83, 84, 84, 92, 92, 98, 98, 106, 106, 106, 106, 112, 112, 113, 113, 123, 123, 127, 127, 151, 151, 153, 153, 156, 156, 165, 165, 175, 175, 183, 183, 188, 188, 194, 194, 198, 198, 208, 208, 214, 214, 215, 215, 223, 223, 229, 229, 240, 240, 253, 253, 256, 256, 263, 263, 273, 273, 276, 276, 284, 284, 295, 295, 303, 303, 305, 305, 316, 316, 317, 317, 337, 337, 338, 338, 344, 344, 352, 352, 366, 366, 367, 367, 382, 382, 383, 383, 397, 397, 415, 415, 428, 428, 431, 431, 460, 460, 474, 474, 512, 512, 532, 532], "q = (1/2, 1/2, 1/2)": [38, 38, 42, 42, 48, 48, 52, 52, 60, 60, 65, 65, 68, 68, 80, 80, 80, 80, 84, 84, 96, 96, 98, 98, 108, 108, 111, 111, 118, 118, 119, 119, 123, 123, 133, 133, 143, 143, 150, 150, 159, 159, 159, 159, 177, 177, 181, 181, 186, 186, 195, 195, 203, 203, 204, 204, 207, 207, 211, 211, 234, 234, 234, 234, 242, 242, 251, 251, 256, 256, 263, 263, 268, 268, 280, 280, 281, 281, 285, 285, 299, 299, 306, 306, 316, 316, 317, 317, 327, 327, 330, 330, 345, 345, 347, 347, 366, 366, 368, 368, 394, 394, 399, 399, 404, 404, 413, 413, 430, 430, 433, 433, 457, 457, 470, 470, 497, 497, 516, 516]}, "dispersion_cm-1": {"(ζ, 0, 0)": {"ζ = 0": [0, 0, 0, 44, 46, 48, 49, 50, 54, 59, 60, 71, 72, 72, 73, 77, 82, "…", 497, 498, 505, 513, 535], "ζ = 1/4*": [26, 32, 36, 44, 44, 51, 53, 54, 54, 62, 64, 66, 71, 72, 74, "…", 483, 499, 503, 513, 523], "ζ = 1/2": [22, 33, 39, 44, 44, 49, 57, 58, 60, 61, 62, 67, 70, 73, 78, "…", 474, 500, 501, 510, 513]}, "(0, ζ, 0)": {"ζ = 0": [0, 0, 0, 44, 46, 48, 49, 51, 54, 59, 60, 71, 72, 72, 73, 77, 82, "…", 497, 505, 508, 525, 535], "ζ = 1/4*": [14, 19, 30, 41, 45, 47, 49, 50, 55, 58, 61, 65, 67, 72, 74, "…", 493, 507, 511, 525, 531], "ζ = 1/2": [28, 28, 37, 37, 46, 46, 49, 49, 59, 59, 61, 61, 71, 71, 73, 73, 79, 79, 92, 92, 94, 94, 97, 97, 100, 100, 104, 104, 107, 107, "…", 438, 438, 459, 459, 484, 484, 511, 511, 526, 526]}, "(0, 0, ζ)": {"ζ = 0": [0, 0, 0, 44, 46, 48, 49, 54, 54, 59, 60, 72, 72, 72, 73, 77, 82, "…", 497, 498, 505, 535, 541], "ζ = 1/4*": [14, 16, 33, 38, 43, 49, 52, 53, 58, 61, 62, 70, 71, 71, 73, "…", 485, 507, 508, 536, 540], "ζ = 1/2": [25, 25, 33, 33, 50, 50, 56, 56, 59, 59, 67, 67, 70, 70, 75, 75, 77, 77, 85, 85, 91, 91, 95, 95, 103, 103, 106, 106, 116, 116, "…", 430, 430, 454, 454, 479, 479, 510, 510, 539, 539]}}, "density_of_states": {"bin_width_cm-1": 40, "percent_of_modes": [2, 12, 12, 9, 9, 10, 9, 9, 7, 7, 6, 3, 3, 1]}, "mean_frequency_cm-1": 234, "mean_frequency_by_element_cm-1": {"Ba": 92, "Bi": 109, "Mg": 346, "F": 256}, "debye_temperature_of_the_mean_frequency_K": 448, "widest_gap_cm-1": 0, "zero_point_energy_meV_per_atom": 43.5, "vibrational_free_energy_meV_per_atom": {"50 K": 43, "100 K": 40, "200 K": 24, "298 K": -1, "600 K": -119, "1000 K": -333}, "vibrational_entropy_J_per_K_mol_atoms": {"50 K": 3.4, "100 K": 9.4, "200 K": 20.3, "298 K": 28.6, "600 K": 44.9, "1000 K": 57.3}, "isochoric_heat_capacity_J_per_K_mol_atoms": {"50 K": 5.7, "100 K": 12.1, "200 K": 19.2, "298 K": 21.9, "600 K": 24.1, "1000 K": 24.6}, "isochoric_specific_heat_at_298_K_J_per_g_K": 0.436, "mean_on_site_force_constant_N_per_m": {"Ba": 89, "Bi": 231, "Mg": 197, "F": 88}, "rms_displacement_along_one_axis_at_298_K_Å": {"Ba": 0.112, "Bi": 0.095, "Mg": 0.101, "F": 0.14}, "rms_displacement_along_one_axis_at_0_K_Å": {"Ba": 0.041, "Bi": 0.033, "Mg": 0.053, "F": 0.069}, "rms_displacement_by_axis_at_298_K_Å": {"Ba": {"a": 0.121, "b": 0.098, "c": 0.116}, "Bi": {"a": 0.099, "b": 0.087, "c": 0.099}, "Mg": {"a": 0.109, "b": 0.098, "c": 0.096}, "F": {"a": 0.149, "b": 0.136, "c": 0.136}}}, "structure": {"cell": {"a": 5.595, "b": 10.859, "c": 9.663, "beta": 93.56}, "sites": [["Ba", "4e", 0.247, 0.155, 0.0262], ["Bi", "4e", 0.2745, 0.5785, 0.1382], ["Mg", "4e", 0.2067, 0.6483, 0.7937], ["F", "4e", 0.0037, 0.7096, 0.2268], ["F", "4e", 0.077, 0.1128, 0.5914], ["F", "4e", 0.0922, 0.551, 0.6383], ["F", "4e", 0.3178, 0.7292, 0.9707], ["F", "4e", 0.3535, 0.0016, 0.3845], ["F", "4e", 0.3948, 0.5198, 0.35], ["F", "4e", 0.478, 0.7492, 0.2254]], "relaxed_in": "r²SCAN", "starting_structure": "a calculated one from the Alexandria database"}, "ground_state": {"method": "r²SCAN", "program": "dft", "energy_above_hull_meV_per_atom": 43, "magnetic_order": "none"}, "notes_on_the_results": {"notes": ["The zone's boundary is listed only where a wave doubles the cell. The softest mode there has 51% of its kinetic energy on F, 33% on Ba and 15% on Bi. F moves furthest.", "The spectrum has no gap wider than 6 cm⁻¹.", "The remaining notes are on the crystal's structure and ground state.", "The ground state's band edges weren't searched for again with spin–orbit coupling, so its gap with that may be too wide."]}, "run_times": {"this_property": ["r²SCAN single point, 273 runs: from 19 s (40 atoms, 32 k-points) to 2.6 min (80 atoms, 16 k-points) on 16 vCPUs, summing to 5.1 h.", "r²SCAN DFPT permittivity and Born charges with their ground state (40 atoms, 20 k-points, further k-points of its own for the field's response): 46 s on 16 vCPUs (Intel Xeon).", "phonopy, phonon spectrum and thermal properties from given force constants (40 atoms): 27 s on 4 vCPUs (Intel Xeon).", "phonopy, phonon density of states from given force constants (40 atoms): 4 s on 4 vCPUs (Intel Xeon).", "phonopy, phonon dispersion from given force constants (40 atoms): 2 s on 4 vCPUs (Intel Xeon).", "Together these used 82 vCPU-hours."]}}